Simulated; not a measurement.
{"formula": "NaBeAsO4", "space_group": "I-4", "property": "effective masses", "method": {"name": "r²SCAN without spin–orbit coupling or phonons, as the bare bands' conductivity masses, averaged over each edge's carriers at 300 K", "program": "The DFT code and BoltzTraP2 26.3.1", "known_error": "In our tests against HSE06 with spin–orbit coupling, r²SCAN's mean masses were 8% off for the electrons of 12 semiconductors and 13% off for the holes of nine, which were mostly too light."}, "notes": ["A carrier's mass is the harmonic mean over directions.", "The distance to the next band is the least at one k-point, among the states within 0.1 eV of the edge.", "Coordinates of k are in the reciprocal axes of the conventional cell.", "The remaining notes are on the crystal's structure and ground state.", "The gap in r²SCAN is typically 20 to 30% too narrow, by our tests."], "structure": {"cell": {"a": 4.886, "c": 7.059}, "sites": [["Na", "2a", 0, 0, 0], ["Be", "2c", 0, 0.5, 0.25], ["As", "2b", 0, 0, 0.5], ["O", "8g", 0.1403, 0.2514, 0.3684]], "relaxed_in": "r²SCAN", "starting_structure": "a calculated one from the Alexandria database"}, "values": {"electron_mass_mₑ": 0.54, "electron_masses_by_direction_mₑ": {"in the ab plane": 0.55, "along c": 0.5}, "electron_density_of_states_mass_mₑ": 0.53, "effective_density_of_conduction_states_at_300_K_per_cm3": 9.6e+18, "conduction_bottom_at": "Γ", "distance_to_the_next_conduction_band_eV": 3.59, "hole_mass_mₑ": 3.0, "hole_masses_by_direction_mₑ": {"in the ab plane": 3.3, "along c": 2.5}, "hole_density_of_states_mass_mₑ": 7.9, "effective_density_of_valence_states_at_300_K_per_cm3": 5.6e+20, "valence_top_at": "zone-boundary point k = (0.5, 0, 0.5)", "distance_to_the_next_valence_band_eV": 0.0}, "ground_state": {"method": "r²SCAN", "program": "dft", "energy_above_hull_meV_per_atom": 0, "magnetic_order": "none"}, "run_times": {"this_property": ["r²SCAN single point with band energies, 5 runs (7 atoms, 5×5×5 k-mesh): from 7 s (bands at 270 k-points) to 14 s (bands at 320 k-points) on 4 vCPUs (AMD EPYC), summing to 51 s.", "BoltzTraP2, band interpolation and Boltzmann transport (7 atoms, 4 bands, 617 irreducible k-points): 10 s on 4 vCPUs (AMD EPYC).", "Together these used 4.1 vCPU-minutes."]}}